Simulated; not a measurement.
{"material": "C2/m CuAl(10-1) on C2/m TaAs₂(100)", "family": "joints between two conductors", "design": {"substrate": "TaAs2", "film": "CuAl", "fit": 1}, "method": "One abrupt interface between two stoichiometric slabs in vacuum, at 0 K, with the film strained to the substrate. Indices are on the axes of each space group's standard setting. Each crystal was relaxed beforehand in r²SCAN+rVV10 in VASP. The learned potential PET-MAD ranked its faces and endings, and with D3 chose the arrangement, and but for magnetic metals and some other magnets set the film's thinning and inner displacements and each slab's far face, which DFT holds as they are. r²SCAN+rVV10 in our DFT code (PAW, 480 eV, dipole correction) relaxed up to 6 Å on each side of the interface, and the same atoms of each slab alone, for up to three pairs of endings. The values are those of the pair with the highest work of separation less the cost of its two cuts, which is the potential's less what the bare slabs gain in DFT.", "check_against_measurements": {"summary": "The works were compared with published values for 30 pairs. The 6 pairs of solid elements, whose values rest on estimated surface energies, were 0.27 J/m² off (root mean square), but the 24 of a metal on a carbide, nitride or boride, mostly measured as liquid drops and then raised by 28% (the median by which the solid metals' calculated surface energies exceed their liquids' measured surface tensions), were 1.3 J/m² too high on average, and their differences hardly beat predicting none (1.15 against 1.26 J/m²). The work functions of 41 faces, nearly all of elements, were 0.31 eV off, and 0.11 eV too low on average. Works between other compounds, and the distance, are unchecked. About a fifth of the library was added after this comparison: most of its magnets, ordered alloys and semimetals, every crystal of over 24 atoms, and those with Pr, Nd or a noble gas.", "properties": {"work of separation": {"bar": "missed, with an error in a change of 1.18 J/m², against a bar of 0.45 and 1.44 for predicting no change", "least_change_taken_as_resolved": "1.45 J/m²"}, "contact potential": {"bar": "missed, with an error in a change of 0.41 eV, against a bar of 0.30 and 0.82 for predicting no change", "least_change_taken_as_resolved": "0.45 eV"}}}, "warnings": ["Nothing tests how far the two crystals would react in time, or whether this interface could be grown. Other faces, endings or oxygen contents can give very different values."], "caution": "Some of these results are doubtful; see the notes after them.", "substrate": {"formula": "TaAs2", "space_group": "C2/m", "lattice_lengths_A": [9.348, 3.406, 7.78], "face": "(100)", "cells_in_the_ending": 1, "outer_planes_before_relaxing": "As, TaAs at 0.4 Å, TaAs at 2.1 Å, As at 2.5 Å", "on_the_relaxed_bare_face": "each element's outermost atom lies at a depth of 0.0 Å for As and 0.7 Å for Ta", "bare_work_function_eV": 4.97}, "film": {"formula": "CuAl", "space_group": "C2/m", "lattice_lengths_A": [11.932, 4.062, 6.834], "face": "(10-1)", "cells_in_the_ending": 1, "outer_planes_before_relaxing": "Al, CuAl at 0.9 Å, Al at 1.3 Å, Cu₃Al at 2.1 Å", "on_the_relaxed_bare_face": "each element's outermost atom lies at a depth of 0.0 Å for Al and 0.8 Å for Cu", "note": "The lattice lengths are the unstrained crystal's, and the bare levels the strained film's.", "bare_work_function_eV": 4.34}, "fit": "2 cells of CuAl(10-1) on 3 of TaAs₂(100), with [010] along [001], in 79.5 Å² and 134 atoms; the film is strained by +4.3% and −4.2% in the plane and −0.1% along its normal", "values": {"work_of_separation_J_per_m2": 2.3, "shortest_distance_across_A": 2.32, "contact_potential_eV": -0.64}, "standard_errors": {"work_of_separation_J_per_m2": 0.07, "contact_potential_eV": 0.06}, "definitions": {"work_of_separation_J_per_m2": "The energy to part the interface into two relaxed slabs, with the film still strained.", "shortest_distance_across_A": "The shortest distance between an atom of the substrate and one of the film.", "contact_potential_eV": "The film's work function less the substrate's, on the bare faces that join.", "standard_errors": "Rough allowances for tied endings, a field in a slab, charge in r²SCAN's bands or a semimetal's gap on the k-mesh. They aren't statistical, and leave out the method's own error."}, "search": ["the learned potential PET-MAD, with D3's dispersion, relaxed 40 placings of 3 pairs of endings, and has a work of separation of 2.59 J/m² for this one", "TaAs₂ ends, before relaxing and in one cell of its face, in As, TaAs at 0.4 Å, TaAs at 2.1 Å, As at 2.5 Å", "CuAl ends, before relaxing and in one cell of its face, in Al, CuAl at 0.9 Å, Al at 1.3 Å, Cu₃Al at 2.1 Å"], "other_endings": ["in the same DFT with CuAl ending in CuAl, Al at 0.5 Å, Cu₃Al at 1.3 Å, Al at 2.1 Å, which ranks 0.14 J/m² behind: contact potential −0.51 eV and work of separation 2.15 J/m², with a bare work function of 4.46 eV for CuAl and Cu–As nearest across (its joined cell's furthest atom, of Cu, moved 1.02 Å)", "in the same DFT with CuAl ending in Cu, Al at 0.3 Å, Cu₃Al at 1.1 Å, Al at 1.9 Å, which ranks 0.17 J/m² behind: contact potential −0.62 eV and work of separation 2.15 J/m², with a bare work function of 4.35 eV for CuAl and Cu–As nearest across (its joined cell's furthest atom, of Cu, moved 0.69 Å)", "another pair of endings ties with the first, in this ranking or in the potential's alone, so its values could have come first"], "bonding": "shortest distance across 2.32 Å (Cu–As, the film's atom first); contacts within 1.17 times their covalent radii and 0.7 Å of both atoms' shortest: Cu–As 3.8 per nm² at 2.32–2.45 Å, Al–As 10.1 per nm² at 2.37–2.71 Å, Al–Ta 5.0 per nm² at 2.67–3.13 Å, Cu–Ta 2.5 per nm² at 2.81–3.42 Å", "structure": {"cell_A": [[0.0, 7.78, 0.0], [-10.218, 0.0, 0.0], [0.0, 0.0, 38.4]], "symbols": "As As Ta Ta As As As As Ta Ta As As As As Ta Ta As As As As Ta Ta As As As As Ta Ta As As As As Ta Ta As As As As Ta Ta As As As As Ta Ta As As As As Ta Ta As As Cu Al Cu Cu Al Cu Al Cu Al Al Cu Al Cu Cu Al Cu Al Cu Al Al Cu Al Cu Cu Al Cu Al Cu Al Al Cu Al Cu Cu Al Cu Al Cu Al Al Cu Al Cu Cu Al Cu Al Cu Al Al Cu Al Cu Cu Al Cu Al Cu Al Al Cu Al Cu Cu Al Cu Al Cu Al Al Cu Al Cu Cu Al Cu Al Cu Al Al", "substrate_atoms": 54, "positions_from_the_learned_potential_A": [[-3.4, 5.87, 6.88], [-5.1, 2.58, 7.17], [-5.11, 7.7, 7.47], [-6.81, 3.84, 8.79], [-3.4, 1.18, 9.0], [-5.11, 5.9, 9.39], [-5.11, 3.36, 10.86], [-3.4, 0.31, 11.3], [-3.4, 5.42, 11.41], [-5.12, 1.52, 12.91], [-5.11, 6.64, 13.05], [-3.4, 3.59, 13.41], [-3.4, 1.03, 14.94], [-5.09, 5.86, 15.33], [-5.08, 3.14, 15.44], [-6.89, 6.98, 16.97], [-3.34, 4.3, 17.18], [-5.07, 1.11, 17.27], [-10.21, 5.87, 6.88], [-1.7, 2.58, 7.17], [-1.7, 7.7, 7.47], [-3.4, 3.84, 8.79], [-10.22, 1.18, 9.0], [-1.7, 5.9, 9.39], [-1.7, 3.36, 10.86], [-10.22, 0.31, 11.3], [-10.22, 5.42, 11.41], [-1.7, 1.51, 12.9], [-1.7, 6.63, 13.06], [-0.01, 3.58, 13.39], [-10.21, 1.02, 14.94], [-1.67, 5.79, 15.38], [-1.7, 3.12, 15.44], [-3.34, 6.98, 16.99], [-10.22, 4.27, 17.07], [-1.68, 1.2, 17.3], [-6.81, 5.87, 6.88], [-8.51, 2.58, 7.17], [-8.51, 7.7, 7.47], [-10.22, 3.84, 8.79], [-6.81, 1.18, 9.0], [-8.51, 5.9, 9.39], [-8.51, 3.36, 10.86], [-6.81, 0.31, 11.3], [-6.81, 5.42, 11.41], [-8.52, 1.52, 12.89], [-8.52, 6.64, 13.04], [-6.81, 3.59, 13.41], [-6.82, 1.05, 14.96], [-8.57, 5.8, 15.35], [-8.54, 3.1, 15.41], [-10.2, 6.95, 17.05], [-6.85, 4.28, 17.0], [-8.6, 1.26, 17.41], [-2.59, 6.76, 31.52], [-0.05, 6.76, 30.96], [-1.41, 0.93, 30.63], [-8.96, 4.82, 30.42], [-3.9, 0.93, 30.8], [-6.29, 0.92, 30.21], [-7.62, 6.76, 29.82], [-4.89, 6.76, 29.58], [-2.37, 6.76, 29.11], [-0.33, 0.92, 28.48], [-7.84, 0.93, 28.2], [-5.05, 0.93, 27.99], [-6.48, 6.76, 27.32], [-3.85, 6.76, 27.14], [-8.93, 6.76, 27.2], [-1.14, 6.76, 26.97], [-2.53, 4.81, 26.41], [-10.03, 4.81, 26.06], [-7.38, 4.82, 25.82], [-5.36, 6.74, 25.13], [-2.71, 6.76, 24.89], [-10.21, 6.76, 24.55], [-1.38, 4.83, 23.93], [-8.92, 4.82, 23.81], [-3.79, 4.81, 23.77], [-6.24, 4.81, 23.66], [-7.66, 6.76, 23.04], [-4.88, 6.75, 22.72], [-2.18, 6.76, 22.44], [-0.22, 4.88, 21.76], [-7.88, 0.88, 21.48], [-5.01, 0.91, 21.23], [-6.56, 6.77, 20.61], [-3.67, 6.75, 20.49], [-8.92, 6.9, 19.83], [-1.16, 6.76, 20.17], [-2.53, 4.79, 19.52], [-10.08, 4.78, 19.33], [-7.42, 4.78, 19.24], [-5.1, 6.08, 18.76], [-2.59, 2.87, 31.52], [-0.05, 2.87, 30.96], [-1.41, 4.82, 30.63], [-8.96, 0.93, 30.42], [-3.9, 4.82, 30.8], [-6.29, 4.81, 30.21], [-7.62, 2.87, 29.82], [-4.89, 2.87, 29.58], [-2.37, 2.87, 29.11], [-0.33, 4.81, 28.48], [-7.84, 4.82, 28.2], [-5.05, 4.82, 27.99], [-6.48, 2.87, 27.32], [-3.85, 2.87, 27.14], [-8.93, 2.87, 27.2], [-1.14, 2.87, 26.97], [-2.53, 0.92, 26.41], [-10.03, 0.92, 26.06], [-7.38, 0.93, 25.82], [-5.36, 2.85, 25.13], [-2.71, 2.87, 24.89], [-10.21, 2.87, 24.55], [-1.37, 0.91, 23.91], [-8.94, 0.91, 23.78], [-3.79, 0.92, 23.79], [-6.24, 0.91, 23.66], [-7.68, 2.85, 23.05], [-4.92, 2.87, 22.74], [-2.14, 2.86, 22.53], [-0.23, 0.87, 21.69], [-7.91, 4.82, 21.54], [-5.11, 4.82, 21.19], [-6.51, 2.85, 20.71], [-3.68, 2.89, 20.64], [-8.94, 2.78, 20.27], [-1.17, 2.9, 20.36], [-2.69, 0.97, 19.58], [-0.11, 1.02, 19.17], [-6.86, 1.0, 19.17], [-5.08, 3.16, 18.68]], "relaxed_positions_A": [[-3.4, 5.87, 6.88], [-5.1, 2.58, 7.17], [-5.11, 7.7, 7.47], [-6.81, 3.84, 8.79], [-3.4, 1.18, 9.0], [-5.11, 5.9, 9.39], [-5.11, 3.36, 10.86], [-3.4, 0.31, 11.3], [-3.4, 5.42, 11.41], [-5.11, 1.53, 12.93], [-5.11, 6.63, 13.05], [-3.4, 3.58, 13.41], [-3.4, 1.03, 14.95], [-5.1, 5.82, 15.35], [-5.09, 3.13, 15.46], [-6.89, 6.99, 16.97], [-3.32, 4.29, 17.2], [-5.07, 1.12, 17.33], [-10.21, 5.87, 6.88], [-1.7, 2.58, 7.17], [-1.7, 7.7, 7.47], [-3.4, 3.84, 8.79], [-10.22, 1.18, 9.0], [-1.7, 5.9, 9.39], [-1.7, 3.36, 10.86], [-10.22, 0.31, 11.3], [-10.22, 5.42, 11.41], [-1.7, 1.51, 12.92], [-1.7, 6.62, 13.06], [-0.01, 3.57, 13.4], [-10.22, 1.02, 14.98], [-1.66, 5.77, 15.38], [-1.7, 3.09, 15.46], [-3.34, 6.98, 16.95], [-10.22, 4.23, 17.11], [-1.7, 1.2, 17.37], [-6.81, 5.87, 6.88], [-8.51, 2.58, 7.17], [-8.51, 7.7, 7.47], [-10.22, 3.84, 8.79], [-6.81, 1.18, 9.0], [-8.51, 5.9, 9.39], [-8.51, 3.36, 10.86], [-6.81, 0.31, 11.3], [-6.81, 5.42, 11.41], [-8.52, 1.52, 12.91], [-8.52, 6.63, 13.05], [-6.81, 3.58, 13.42], [-6.82, 1.05, 14.98], [-8.57, 5.78, 15.38], [-8.55, 3.08, 15.44], [-10.2, 6.96, 17.07], [-6.86, 4.25, 17.03], [-8.6, 1.26, 17.51], [-2.56, 6.76, 31.64], [-0.02, 6.76, 31.08], [-1.38, 0.92, 30.74], [-8.93, 4.81, 30.54], [-3.86, 0.92, 30.92], [-6.26, 0.92, 30.33], [-7.59, 6.76, 29.94], [-4.86, 6.76, 29.7], [-2.34, 6.75, 29.23], [-0.3, 0.92, 28.6], [-7.81, 0.92, 28.32], [-5.01, 0.92, 28.11], [-6.44, 6.76, 27.44], [-3.81, 6.76, 27.26], [-8.9, 6.76, 27.32], [-1.1, 6.75, 27.09], [-2.49, 4.81, 26.52], [-10.0, 4.81, 26.18], [-7.34, 4.82, 25.94], [-5.32, 6.74, 25.25], [-2.67, 6.76, 25.01], [-10.18, 6.75, 24.66], [-1.33, 4.82, 24.02], [-8.89, 4.81, 23.88], [-3.76, 4.8, 23.88], [-6.22, 4.81, 23.81], [-7.6, 6.74, 23.11], [-4.88, 6.73, 22.8], [-2.15, 6.76, 22.53], [-0.22, 4.86, 21.81], [-7.84, 0.88, 21.57], [-5.0, 0.91, 21.32], [-6.53, 6.78, 20.63], [-3.67, 6.75, 20.57], [-8.93, 6.91, 19.92], [-1.15, 6.75, 20.27], [-2.5, 4.78, 19.54], [-10.07, 4.78, 19.36], [-7.42, 4.79, 19.26], [-5.08, 6.09, 18.77], [-2.56, 2.87, 31.64], [-0.02, 2.87, 31.08], [-1.38, 4.81, 30.74], [-8.93, 0.92, 30.54], [-3.86, 4.81, 30.92], [-6.26, 4.81, 30.33], [-7.59, 2.87, 29.94], [-4.86, 2.87, 29.7], [-2.34, 2.86, 29.23], [-0.3, 4.81, 28.6], [-7.81, 4.81, 28.32], [-5.01, 4.81, 28.11], [-6.44, 2.87, 27.44], [-3.81, 2.87, 27.26], [-8.9, 2.87, 27.32], [-1.1, 2.86, 27.09], [-2.49, 0.92, 26.52], [-10.0, 0.92, 26.18], [-7.34, 0.93, 25.94], [-5.32, 2.85, 25.25], [-2.67, 2.87, 25.01], [-10.18, 2.86, 24.66], [-1.32, 0.91, 23.98], [-8.9, 0.91, 23.87], [-3.76, 0.92, 23.89], [-6.23, 0.91, 23.77], [-7.63, 2.85, 23.11], [-4.92, 2.88, 22.82], [-2.12, 2.88, 22.62], [-0.2, 0.89, 21.74], [-7.87, 4.82, 21.61], [-5.1, 4.82, 21.22], [-6.48, 2.85, 20.75], [-3.66, 2.89, 20.72], [-8.93, 2.77, 20.29], [-1.15, 2.9, 20.44], [-2.67, 0.97, 19.64], [-0.15, 1.01, 19.19], [-6.82, 1.0, 19.21], [-5.03, 3.18, 18.73]], "largest_force_eV_per_A": 0.029}, "notes_on_the_results": {"warnings": ["TaAs₂ has few states at its Fermi level, which its faces, strain or doping can therefore move, and it's calculated without spin–orbit coupling.", "Alone, the slab of CuAl has rearranged, moving an atom of Al by 1.6 Å. Its bare levels are that slab's, and the work is measured against it."]}, "run_times": ["structure search with the learned potential PET-MAD and D3 (134 atoms): 315 s on 16 vCPUs (AMD EPYC).", "r²SCAN+rVV10 relaxation of a slab in our DFT code, 7 runs (54 to 134 atoms): 56 to 281 s each on 16 vCPUs (AMD EPYC).", "r²SCAN+rVV10 single point of a slab in our DFT code, 3 runs (134 atoms): 555 to 776 s each on 60 vCPUs (Intel Xeon).", "r²SCAN+rVV10 single point of a slab in our DFT code, 4 runs (54 to 80 atoms): 165 to 222 s each on 16 vCPUs (AMD EPYC, Intel Xeon)."]}